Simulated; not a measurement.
{"formula": "GeSe", "space_group": "R-3m", "property": "Seebeck coefficient against doping and temperature", "of": {"carriers": "holes"}, "method": {"name": "Boltzmann equation at a constant relaxation time, on HSE06's bands with spin–orbit coupling, as our own script fitted them to its levels and r²SCAN's", "program": "The DFT code and BoltzTraP2 26.3.1", "known_error": "In our tests on five undoped semimetals at 300 K, it had the wrong sign in two, and missed the measured coefficients by 8 to 79 μV/K, while it gave another, Fe₂VAl, a false gap of about 1 eV. In later tests with the DFT code on ScAs and WSi₂, whose bands overlap by over 1 eV, it had the right signs, and missed their small coefficients by up to 7 μV/K. In our tests on 16 doped crystals with gaps under 1 eV in r²SCAN, it missed 66 measured coefficients by 20 μV/K in the median, and nine in ten by under 70."}, "notes": ["BoltzTraP2 interpolated the bands from 429 k-points that symmetry leaves distinct, and misses further points near the edges by about 1 meV.", "Each mass is that of one parabolic band with as many holes and the same conductivity or Seebeck coefficient. Those are of the holes alone, and count the undoped crystal's own among them.", "The values without an axis are for grains of all orientations side by side.", "While one sign of carrier conducts, the coefficient depends on how the relaxation time changes with energy, and not on its length. The second set of values has scattering in proportion to the density of states, which in doped crystals missed measurements by more, nearly always falling short, and sometimes had the wrong sign.", "The highest power factor is sought among the dopings of 10¹⁷ to 10²¹ per cm³ that give the coefficient the carriers' own sign, and leave the Fermi level within 0.5 eV of the gap.", "Doping only moves the Fermi level in the static crystal's bands, which is crude at 10²¹ per cm³. Phonon drag and polarons are left out, and whether the crystal can be so doped or so heated isn't calculated."], "caution": "Some of these results are doubtful; see the notes after them.", "values": {"net_doping_per_cm3": [1e+18, 1e+19, 1e+20, 1e+21], "seebeck_coefficient_microvolt_per_K": {"300 K": [96, 253, 78, null], "600 K": [-97, 18, 129, null], "900 K": [-89, -56, 122, null]}, "seebeck_coefficient_with_scattering_by_density_of_states_microvolt_per_K": {"300 K": [234, 251, 66, null], "600 K": [91, 154, 111, null], "900 K": [85, 102, 124, null]}, "seebeck_coefficient_by_axis_microvolt_per_K": {"a": {"300 K": [10, 268, 88, null], "600 K": [-141, -21, 140, null], "900 K": [-119, -85, 125, null]}, "c": {"300 K": [230, 236, 61, null], "600 K": [19, 103, 108, null], "900 K": [4, 30, 115, null]}}, "conductivity_over_relaxation_time_1e18_per_ohm_m_s": {"300 K": [0.12, 0.58, 6.5, null], "600 K": [1.6, 1.6, 6.6, null], "900 K": [4.8, 4.7, 7.5, null]}, "conductivity_over_relaxation_time_by_axis_1e18_per_ohm_m_s": {"a": {"300 K": [0.11, 0.47, 6.3, null], "600 K": [1.7, 1.7, 6.7, null], "900 K": [5.4, 5.3, 8.0, null]}, "c": {"300 K": [0.14, 0.8, 6.9, null], "600 K": [1.3, 1.5, 6.5, null], "900 K": [3.5, 3.5, 6.6, null]}}, "undoped_seebeck_coefficient_microvolt_per_K": {"300 K": -159, "600 K": -110, "900 K": -93}, "undoped_seebeck_coefficient_with_scattering_by_density_of_states_microvolt_per_K": {"300 K": 35, "600 K": 81, "900 K": 82}, "undoped_seebeck_coefficient_by_axis_microvolt_per_K": {"a": {"300 K": -246, "600 K": -153, "900 K": -122}, "c": {"300 K": 34, "600 K": 7, "900 K": 1}}, "undoped_conductivity_over_relaxation_time_1e18_per_ohm_m_s": {"300 K": 0.11, "600 K": 1.6, "900 K": 4.8}, "undoped_conductivity_over_relaxation_time_by_axis_1e18_per_ohm_m_s": {"a": {"300 K": 0.12, "600 K": 1.8, "900 K": 5.5}, "c": {"300 K": 0.11, "600 K": 1.3, "900 K": 3.5}}, "undoped_carriers_of_each_sign_per_cm3": {"300 K": 7.3e+17, "600 K": 1.1e+19, "900 K": 3.2e+19}, "fermi_level_below_the_valence_band_top_eV": {"300 K": [-0.08, -0.02, 0.1, null], "600 K": [-0.07, -0.05, 0.09, null], "900 K": [-0.05, -0.04, 0.07, null]}, "conductivity_mass_in_electron_masses": {"300 K": [0.5, 0.49, 0.43, null], "600 K": [0.45, 0.45, 0.43, null], "900 K": [0.43, 0.43, 0.43, null]}, "seebeck_mass_in_electron_masses": {"300 K": [0.77, 0.74, 0.58, null], "600 K": [0.63, 0.62, 0.56, null], "900 K": [0.57, 0.57, 0.55, null]}, "highest_power_factor_over_relaxation_time_1e10_W_per_m_K2_s": {"300 K": 5.0, "600 K": 11, "900 K": 18}, "doping_at_that_power_factor_per_cm3": {"300 K": 4e+19, "600 K": 1e+20, "900 K": 3e+20}, "seebeck_coefficient_at_that_power_factor_microvolt_per_K": {"300 K": 154, "600 K": 120, "900 K": 100}, "gap_of_these_bands_eV": 0.19}, "structure": {"cell": {"a": 3.75, "c": 23.481}, "sites": [["Ge", "6c", 0, 0, 0.2079], ["Se", "6c", 0, 0, 0.4017]], "relaxed_in": "r²SCAN+rVV10", "starting_structure": "a calculated one from the Alexandria database"}, "ground_state": {"method": "r²SCAN+rVV10", "program": "dft", "energy_above_hull_meV_per_atom": 0, "magnetic_order": "none"}, "notes_on_the_results": {"notes": ["The bands are r²SCAN's, corrected by a fit to HSE06's own levels at 58 k-points. Near the edges the fit misses a point that is left out of it by about 1 meV, on average.", "The bands have a gap of 0.19 eV, against a gap of 0.06 eV in r²SCAN with spin–orbit coupling.", "Within 0.3 eV of their top, the valence bands have maxima at Γ (one valley).", "If the real crystal has a gap, even HSE06 may leave it too narrow or closed, since the structure was relaxed without one, which can move the bonds that set it.", "The undoped crystal's own electrons and holes change the coefficient by 10 μV/K or more up to 10¹⁸ per cm³ at 300 K, up to 10¹⁹ at 600 K and up to 10²⁰ at 900 K, and the second set's often at heavier doping and lower temperature too. Those values, of which some even have their sign reversed, hang on the gap, and on giving electrons and holes the same relaxation time.", "The undoped values hang on the gap, and the coefficient above all on the assumption that electrons and holes have the same relaxation time. At 300, 600 and 900 K the two sets disagree even in its sign, so the bands alone don't settle it.", "A null Seebeck coefficient at one doping is where the Fermi level would lie over 0.5 eV beyond the gap, which wasn't calculated.", "The remaining notes are on the crystal's structure and ground state.", "The ground state's bands, in r²SCAN+rVV10, touch or overlap only slightly, and that functional can close a real gap."]}, "run_times": {"this_property": ["r²SCAN single point, 2 runs (4 atoms): 5 s (100 k-points) and 14 s (2,700 k-points) on 4 vCPUs (AMD EPYC).", "r²SCAN single point with band energies, 4 runs (4 atoms, 512 k-points): from 6 s (bands at 19 k-points) to 12 s (bands at 16 k-points) on 4 vCPUs (AMD EPYC), summing to 37 s.", "r²SCAN+SOC single point with band energies, 7 runs (4 atoms, 675 k-points): from 5 s (bands at 10 k-points) to 13 s (bands at 125 k-points) on 16 vCPUs, summing to 70 s.", "Gaussian-process model of a hybrid's correction to the bands, 3 runs: 1 to 2 s each on 4 vCPUs (AMD EPYC), summing to 5 s.", "HSE06+SOC single point with band energies, 2 runs (4 atoms, 64 k-points, light settings): 27 s (bands at 28 k-points) and 91 s (bands at 20 k-points) on 16 vCPUs.", "BoltzTraP2, band interpolation and Boltzmann transport (4 atoms, 3 bands, 429 irreducible k-points): 25 s on 4 vCPUs (AMD EPYC).", "BoltzTraP2, band interpolation and search for valleys (4 atoms, 3 bands, 429 irreducible k-points): 25 s on 4 vCPUs (AMD EPYC).", "Together these used 58 vCPU-minutes."]}}